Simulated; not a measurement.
{"material": "amorphous Ta₅₀Hf₂₈Al₂₂ oxide", "nominal_atomic_percent": {"Al": 7.01, "Hf": 8.92, "O": 68.15, "Ta": 15.92}, "how_its_cells_were_made": "The learned potential PET-MAD-S 1.6 cooled 6 melts of about 100 atoms (starting temperature 4200 to 4400 K) at 92 to 98 K/ps, with its pressure corrected to DFT's, to 45% of their starting temperature, and then to 300 K in a few ps. VASP, in r²SCAN+rVV10 without spin, then relaxed each glass's atoms and volume at 0 K. Springs kept the hot anions from pairing. So fast a quench leaves more disorder than a real glass has, and the composition may really crystallise or unmix.", "cells": 6, "density": {"method": "The volume that VASP's r²SCAN+rVV10 gave after the learned potential's quench.", "known_error": "It was 4% from the measured density (root mean square) in 45 oxide glasses and dense films.", "g_per_cm3": 7.49}, "thermal_conductivity": {"method": "Calculated by the harmonic theory of Allen and Feldman, in r²SCAN+rVV10 without spin, by our plane-wave PAW DFT code. That relaxed each cell's atoms again at its volume, to 0.003 eV/Å, and found its force constants by perturbation theory, at 500 eV and Γ. They were interpolated to 4×4×4 wavevectors, with the long-ranged forces of the Born charges. A mode's diffusivity sums its couplings to the others by the heat flux, and we gave that sum's delta function a Gaussian's standard deviation of 1.1 to 1.3 meV, which is four spacings of the lower half of the modes. The modes have Bose–Einstein statistics, and the structure is frozen at every temperature. Anharmonicity, the long free paths of sound waves, any electrons' heat and a film's interfaces are left out.", "known_error": "It usually reads low, and it failed its check on films. For about 55 bulk oxide glasses at room temperature, it gave a median 0.8 of the measured value, and 0.65 to 1.1 for eight in ten. About a quarter of those were measured as diffusivities, which we multiplied by our own heat capacities. For 19 oxide and nitride films the median was 0.8 too, but that range was 0.5 to 1.6, and it predicted the changes between one laboratory's films no better than assuming none. In–Zn and In–Ga–Zn oxides read 0.45 to 0.75, and no oxide of Hf or Zr could be checked. Other temperatures are nearly unchecked, and the cold values can be much lower still, as Si₃N₄'s was at 100 K.", "numerical_tests": "In tests on three to fourteen oxide cells each, other k-points, a higher cutoff or HSE06 moved the value at 300 K by under 2%. Twice the atoms moved Al₂O₃'s by 2%, and SiO₂'s by −1 ± 8%. VASP's force constants, with our own sum, agreed within 3% in two cells.", "cautions": ["Some of these results are doubtful; see the notes after them."], "at_300_k_w_per_m_k": 0.754, "its_standard_error_over_the_cells": 0.02, "by_cell_at_300_k_w_per_m_k": {"1": 0.847, "2": 0.721, "3": 0.668, "4": 0.747, "5": 0.793, "6": 0.75}, "thermal_diffusivity_at_300_k_mm2_per_s": 0.321, "by_temperature_w_per_m_k": {"100 K": 0.364, "150 K": 0.504, "200 K": 0.612, "250 K": 0.693, "300 K": 0.754, "400 K": 0.835, "500 K": 0.882, "600 K": 0.912}, "notes_on_the_results": {"cautions": ["In cell 6, some interpolated modes away from Γ are imaginary, and are left out."]}}, "minimum_thermal_conductivity": {"method": "Cahill and Pohl's formula, for comparison, with the speeds of sound from Voigt's averages of VASP's r²SCAN+rVV10 elastic constants. For those a learned potential proposed how the ions follow a strain.", "known_error": "For about 75 oxides and nitrides, the value at 300 K was a median 1.0 times the measured one, and 0.7 to 1.6 for eight in ten. Such cells' Young's moduli average about a fifth under the measured ones, so the speeds are probably a tenth low.", "longitudinal_and_transverse_speeds_km_per_s": [4.71, 2.54], "at_300_k_w_per_m_k": 0.9, "at_high_temperature_w_per_m_k": 1.0}, "thermodynamics": {"method": "Our harmonic sums over the same r²SCAN+rVV10 modes of our DFT code, at constant volume.", "known_error": "They weren't checked against measurements. They leave out anharmonicity, expansion, the glass transition and the configurational entropy.", "heat_capacity_j_per_g_k": {"100 K": 0.128, "150 K": 0.192, "200 K": 0.244, "250 K": 0.284, "300 K": 0.314, "400 K": 0.354, "500 K": 0.378, "600 K": 0.393}, "vibrational_entropy_at_300_k_j_per_k_and_mole_of_atoms": 19.0, "zero_point_energy_mev_per_atom": 74.4}, "vibrations": {"method": "Our sums over the same harmonic r²SCAN+rVV10 modes and Allen–Feldman diffusivities of our DFT code, with the cells pooled. A participation ratio is 1 where all atoms share a mode's energy equally.", "known_error": "They weren't checked against measurements. In four cells of various glasses, VASP's wavenumbers agreed within about 5 cm⁻¹ (root mean square). So small a cell describes the lowest band poorly, and overstates a localised mode's participation ratio.", "columns": ["per cent of the modes", "their mean diffusivity in mm²/s", "per cent of the conductivity at 300 K", "their mean participation ratio at Γ", "per cent of the infrared intensity at Γ, by the Born charges of every cell"], "by_wavenumber_per_cm": {"0 to 100": [9.4, 0.52, 20.8, 0.22, 0.7], "100 to 200": [16.8, 0.341, 23.6, 0.3, 3.9], "200 to 300": [15.5, 0.295, 17.4, 0.38, 11.9], "300 to 400": [13.4, 0.288, 13.2, 0.37, 15.3], "400 to 500": [12.5, 0.248, 9.2, 0.31, 15.6], "500 to 600": [9.9, 0.238, 5.9, 0.25, 16.6], "600 to 700": [8.0, 0.267, 4.3, 0.22, 16.7], "700 to 800": [6.1, 0.325, 3.2, 0.22, 9.9], "800 to 900": [4.9, 0.272, 1.7, 0.18, 5.3], "900 to 1000": [3.2, 0.179, 0.6, 0.1, 3.8], "1000 to 1100": [0.3, 0.078, 0.0, 0.03, 0.4]}}, "dielectric_response": {"method": "Perturbation theory in r²SCAN+rVV10 by our DFT code, on a shifted 2×2×2 mesh, with the ions' part from the harmonic modes at Γ. One soft mode can dominate that part in a cell, so these are medians over every cell.", "known_error": "These weren't themselves checked against measurements. In 356 oxide cells both constants were a median 2% above those of a method in VASP, whose static constant erred by about 25% against measured oxides. That one was 1.6 to 1.8 times too high for five of nine films with much La or Zr, and only 0.4 to 0.6 of the four highest measured constants, those of Nb₂O₅, SrTa₂O₆, LaLuO₃ and a bismuth borate.", "electronic_dielectric_constant": 4.03, "static_dielectric_constant": 16.8, "mean_born_charges_e": {"Al": 3.15, "Hf": 5.04, "O": -2.35, "Ta": 5.8}}, "run_times": ["r²SCAN+rVV10 relaxation, perturbation theory with a field and Allen–Feldman sums in our DFT code, 6 runs (97 to 104 atoms): 541 to 725 s each on 16 vCPUs (AMD EPYC)."]}